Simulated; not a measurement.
{"formula": "Ga2O3", "space_group": "C2/m", "property": "point defect", "of": {"defect": "N on O's site", "site": ["O", "4i", 0.4963, 0, 0.7562]}, "method": {"name": "HSE06 supercell at one k-point, with the atoms relaxed from where r²SCAN left them after a search in PBEsol, and corrected for its size, with r²SCAN's changes of energy in a larger supercell of 160 atoms", "program": "VASP 6.6.1, with our DFT code for the band gap and the permittivities, and pydefect 0.10.1 for the correction", "known_error": "Only two deep acceptors' levels were checked, which were 0.06 and 0.13 eV deeper than measured; those tests had no larger supercell and no relaxation in the hybrid."}, "notes": ["Only the nearest neighbours are listed, so longer bonds may be left out. An element's sites are numbered in the order in which the structure lists them.", "The remaining notes are on the crystal's structure and ground state.", "The gap in r²SCAN is typically 20 to 30% too narrow, by our tests."], "caution": "Some of these results are doubtful; see the notes after them.", "values": {"host_band_gap_eV": 4.21, "stable_charges": [1, 0, -1], "transition_levels": [{"charges": "+1/0", "above_valence_band_eV": 1.64, "below_conduction_band_eV": 2.57}, {"charges": "0/-1", "above_valence_band_eV": 2.97, "below_conduction_band_eV": 1.23}], "capture_of_a_carrier": {"charge_before": -1, "captures": "hole", "zero_phonon_line_eV": 2.97, "relaxation_energy_eV": 1.08, "mean_phonon_energy_meV": 59, "huang_rhys_factor": 18.3, "classical_barrier_to_nonradiative_capture_eV": 0.84, "emission_peak_if_radiative_eV": 1.9, "emission_width_at_300_K_eV": 0.66}}, "measured": ["Measured on Ga2O3 (β, C2/m): defect level above the valence band 0.165 eV (film, for N, acceptor)."], "structure": {"cell": {"a": 12.255, "b": 3.039, "c": 5.808, "beta": 103.81}, "sites": [["Ga", "4i", 0.0905, 0, 0.2948], ["Ga", "4i", 0.3413, 0, 0.1855], ["O", "4i", 0.1642, 0, 0.6092], ["O", "4i", 0.1733, 0, 0.0635], ["O", "4i", 0.4963, 0, 0.7562]], "relaxed_in": "r²SCAN", "starting_structure": "a measured one from the Crystallography Open Database"}, "ground_state": {"method": "r²SCAN", "program": "our DFT code", "energy_above_hull_meV_per_atom": 0, "magnetic_order": "none"}, "notes_on_the_results": {"notes": ["Charges from +1 to −1 were calculated, in a supercell of 80 atoms whose images lie 9.5 Å apart. There, at one mean-value k-point, away from Γ, VASP relaxed 59 defect structures with PBEsol, and then, with r²SCAN, the best at each charge that the defect held. A relaxation stops, often at its first step in the second functional, once it is predicted to gain under 4 meV more in the first or 8 meV in the second, and that gain is counted. One that runs out of steps may have up to 50 meV left. The size correction (after Kumagai and Oba) uses a static permittivity of 10.0 to 12.4 by axis. Each of three sites of O had its own search through the charges. The numbers here are for the site O3, on which the defect costs least in r²SCAN, to within 0.05 eV, at a charge of 0.", "VASP then relaxed the perfect cell and three of the defect's structures in HSE06, on the same lattice. The perfect cell's atoms moved by up to 0.01 Å, which gained 0.03 eV, and the defect's structures were given the same moves beforehand. The valence-band top is the perfect cell's highest level, moved by r²SCAN's step from its k-point to the true top. The gap of 4.21 eV is HSE06's by our DFT code on r²SCAN's structure, plus the 0.03 eV by which relaxing widened it at the cell's k-point.", "With r²SCAN, VASP also relaxed the states that are stable or nearly so in a larger supercell, of 160 atoms whose images lie 12.2 Å apart, and corrected them likewise. That changed their energies by −0.02 eV at +1, 0.00 eV at 0 and −0.01 eV at −1. HSE06 wasn't run in that cell, and its energies at those charges are given the same changes.", "As the Fermi level rises through the gap, the defect's charge goes from +1 to 0, then −1. (+1/0) lies 1.64 eV above the valence-band top and 2.57 eV below the conduction-band bottom. (0/−1) lies 2.97 eV above the valence-band top and 1.23 eV below the conduction-band bottom.", "Counting from the valence-band top, the study from r²SCAN's energies, in HSE06's gap of 4.18 eV on r²SCAN's structure, has (+1/0) at 1.38 eV; (0/−1) at 3.02 eV.", "At a charge of −1, it has 3 Ga at 1.80 to 1.84 Å, where O had 3 Ga at 1.83 to 1.94 Å. At a charge of 0, with one unpaired electron and 80% of the atoms' spin on one N, it has 3 Ga at 1.88 to 1.95 Å, where O had 3 Ga at 1.83 to 1.94 Å. At a charge of +1, it has 1 O at 1.53 Å and 3 Ga at 1.96 to 2.04 Å, where O had 3 Ga at 1.83 to 1.94 Å, and lies 0.6 Å off the site.", "The defect's own relaxation in HSE06 gained 0.02 eV at +1, 0.01 eV at 0 and 0.01 eV at −1.", "At a charge of −1 the defect can capture a hole from the valence-band top, which frees 2.97 eV. The atoms then move, by 1.8 amu^½ Å in mass-weighted distance, and give 1.08 eV to phonons, so the emission peaks at 1.90 eV. Of that relaxation, 0.37 eV is the correction for the cell's size, mostly for the ions' polarisation beyond it. The motion and its forces are only those within the cell. By the forces that set off that motion, the phonons' mean energy is 59 meV, and so the Huang–Rhys factor is 18. That makes the band 0.59 eV wide at half its height in the cold, and 0.66 eV at 300 K. The two states' parabolas cross 0.84 eV up, which is the classical barrier to capture without light. Any error in HSE06's gap passes into these energies. Stiff modes rule the phonons' mean energy, so the Huang–Rhys factor is a lower bound. In our one test, HSE06 put the emission of C in GaN 0.6 eV too low.", "The levels on the other sites are only for information, and are from r²SCAN's energies in the first supercell, counted from HSE06's valence-band top. On O2 it costs 0.52 eV more in mid-gap, and has (+1/0) at 1.14 eV; (0/−1) at 1.74 eV. On O1 it costs 0.30 eV more in mid-gap, and has (+3/+2) at 0.57 eV; (+2/0) at 1.38 eV; (0/−1) at 2.80 eV.", "HSE06 often makes so wide a gap too narrow, by a few tenths of an eV or, in the widest, by over 2 eV, so levels may lie further from one edge or both than is given, and one just inside the true gap may be missed."]}, "run_times": {"this_property": ["Our DFT code, r²SCAN single point (10 atoms, 96 k-points): 14 s on 4 vCPUs (Intel Xeon).", "Our DFT code, HSE06 single point with band energies (10 atoms, 72 k-points, bands at 5 k-points): 32 s on 16 vCPUs (Intel Xeon).", "Our DFT code, r²SCAN single point with band energies (10 atoms, 200 k-points, bands at 4 k-points): 5 s on 4 vCPUs (Intel Xeon).", "Our DFT code, r²SCAN DFPT Γ-point phonons, permittivity and Born charges with their ground state (10 atoms, 96 k-points, further k-points of its own for the field's response): 20 s on 16 vCPUs (Intel Xeon).", "pydefect, finite-size charge corrections, 63 runs: 2 to 4 s each on 4 vCPUs (AMD EPYC), summing to 2.3 min.", "Its runs, timed or not, include those on the perfect crystal, and the semilocal search for the defect's structures."]}}